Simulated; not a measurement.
{"material": "Ni2In3", "space_group": "P-3m1 (164)", "method": "Plane-wave PAW DFT in our DFT code, on a perfect, fully ordered crystal, which may really be disordered, or stable only at another pressure or temperature. The main method, r²SCAN, relaxed it at 0 K within its space group, and searched its primitive cell for a lower electronic or magnetic state. Its Fermi surface is in r²SCAN, PBEsol, LAK (the meta-GGA of Lebeda, Aschebrock and Kümmel), HSE06 and r²SCAN with spin–orbit coupling, all from that structure and any moments, with no further search. Spin–orbit coupling is left out unless it's named. The interpolated bands were cut into sheets at a row of energies, for a thermal mean at 295 K, and Chambers's formula was summed over the electrons' semiclassical orbits on them, without magnetic breakdown. Except in any section on phonons, the scattering isn't calculated. Every state is assumed to have either the same mean free path λ or the same relaxation time, whose size then cancels from the weak-field Hall coefficient.", "definitions": "The Hall tensor R is that of E = (R B) × J, and is negative for electrons. Its mean is a third of its trace. The Hall density is 1/|eR|, from that mean, and counts the carriers only for a single round pocket. ρλ is the resistivity times an equal path, and its mean is that of the mean conductivity. The Hall mobility is the size of the mean R over the mean resistivity, so in an anisotropic metal it mixes directions. It's left out where the anisotropy is extreme, or puts it above the mobility for every choice of axes. The ballistic conductance is per area of the named plane. x lies along a, y in the plane of a and b, and z at right angles to both.", "tests": "Our tests, as shares of a Hall tensor's largest component (or of 0.5e-10 m³/C, if that is more), for assumed scattering: in the main method, finer meshes and sheets moved about 4,000 metals' tensors at 0 K by a median 0.3%, about one in 100 by over 10%, and the worst by 56%. Our own sum over the triangles stands in for the orbits where the usual sheets failed, where ρλ differs over tenfold between directions, or where the tensors at 0 and 295 K lie very far apart. In PBEsol, VASP with BoltzTraP2 repeated 131 cells of up to 8 atoms within a median 2.5% for equal paths and 5% for equal times, though a tenth were over about 20% off, and the worst 73%. The finer settings moved the mean transverse magnetoresistance at 100 T nm by a median 0.3% of itself and up to 20%, where it's over 0.001%. HSE06's k-mesh is twice as coarse as the others', and neither it nor the phonons' meshes were tested.", "lab_check": "Our Hall coefficients missed their lab check, which was fixed beforehand for equal paths. In 15 nonmagnetic compounds at room temperature, two of them silicides and none an aluminide, the main method's differed from the measured ones by a median 59%, with one sign wrong, and 5 of 14 elements' signs were wrong too. For equal times the compounds' differed by 57%, with no sign wrong. With the phonons' own scattering they differed by 39%, with no sign wrong, in the 14 that gave a value. Most of the measurements are of films or were read off figures, and three doubtful ones were left out. Other studies of three of our worst misses, which we looked for only afterwards, differ from those used by up to tenfold and lie nearer to ours, so these figures may overstate our errors up to twofold.", "series": ["The In–Ni system: Hall coefficients", "Crystals in P-3m1 with 1+2 In and 2 X in the primitive cell: Hall coefficients", "Crystals in P-3m1 with 2 Ni and 1+2 X in the primitive cell: Hall coefficients"], "doubts": ["Some of these results are doubtful; see the notes after them."], "with_the_phonons'_scattering": {"method": "The linearised Boltzmann equation was solved at 295 K, at each functional's own 0 K lattice and without spin–orbit coupling, with harmonic phonons and their couplings from density-functional perturbation theory. It leaves out thermal expansion, anharmonicity, defects and all other scattering. The mean free path is ρλ over the resistivity, averaged over three axes.", "by_method": {"r²SCAN": {"Hall_coefficient_1e-10_m3_C": {"field along a": 2.06, "field along c": 3.96, "mean": 2.69}, "resistivity_uohm_cm": {"along a": 6.37, "along c": 9.38, "mean": 7.14}, "mean_free_path_nm": 20.5, "Hall_mobility_cm2_V_s": 38.0, "cell_lengths_A": [4.384, 4.384, 5.289]}}, "the_resistivity's_lab_check": "This method missed its lab check. At room temperature the main method differed from the measured phonon-limited resistivities of 10 compounds by a factor of 1.6 on average (7 too low). Studies of one compound can differ by 70%. It differed from 16 less certain values, most of which include defects' resistance, by a factor of 1.9 on average (15 too low)."}, "Hall_coefficient_at_295_K_for_assumed_scattering_1e-10_m3_C": {"r²SCAN": {"equal_mean_free_paths": {"field along a": 1.73, "field along c": 3.21, "mean": 2.22}, "equal_relaxation_times": {"field along a": 2.9, "field along c": 4.19, "mean": 3.33}}, "PBEsol": {"equal_mean_free_paths": {"field along a": 1.64, "field along c": 3.03, "mean": 2.1}, "equal_relaxation_times": {"field along a": 2.79, "field along c": 4.0, "mean": 3.19}}, "LAK": {"equal_mean_free_paths": {"field along a": 2.01, "field along c": 3.61, "mean": 2.54}, "equal_relaxation_times": {"field along a": 3.22, "field along c": 4.6, "mean": 3.68}}, "HSE06": {"equal_mean_free_paths": {"field along a": 1.45, "field along c": 2.69, "mean": 1.86}, "equal_relaxation_times": {"field along a": 1.94, "field along c": 3.41, "mean": 2.43}}, "r²SCAN with spin–orbit coupling": {"equal_mean_free_paths": {"field along a": 1.72, "field along c": 3.23, "mean": 2.22}, "equal_relaxation_times": {"field along a": 2.98, "field along c": 4.23, "mean": 3.4}}}, "its_mean_for_equal_paths": {"sign": "All 5 methods with a value have it positive, though they share that assumption.", "range_across_methods_1e-10_m3_C": 0.68, "as_percent_of_their_mean_size": 31.0}, "from_that_mean": {"r²SCAN": {"sign": "as of holes", "Hall_density_1e22_per_cm3": 2.81, "Hall_density_per_atom": 0.495, "Hall_mobility_for_each_nm_of_path_cm2_V_s": 1.52}, "PBEsol": {"sign": "as of holes", "Hall_density_1e22_per_cm3": 2.97, "Hall_density_per_atom": 0.522, "Hall_mobility_for_each_nm_of_path_cm2_V_s": 1.48}, "LAK": {"sign": "as of holes", "Hall_density_1e22_per_cm3": 2.45, "Hall_density_per_atom": 0.432, "Hall_mobility_for_each_nm_of_path_cm2_V_s": 1.66}, "HSE06": {"sign": "as of holes", "Hall_density_1e22_per_cm3": 3.35, "Hall_density_per_atom": 0.589, "Hall_mobility_for_each_nm_of_path_cm2_V_s": 1.37}, "r²SCAN with spin–orbit coupling": {"sign": "as of holes", "Hall_density_1e22_per_cm3": 2.81, "Hall_density_per_atom": 0.494, "Hall_mobility_for_each_nm_of_path_cm2_V_s": 1.52}}, "by_band_in_r²SCAN_for_equal_paths": {"about": "The bands near the Fermi level, upwards in energy, but for those with next to no part. Two that a screw axis sticks together on a face of the zone count as one.", "bands": [{"percent_of_the_conductivity": 17.8, "part_of_the_mean_Hall_coefficient_1e-10_m3_C": 1.08}, {"percent_of_the_conductivity": 29.7, "part_of_the_mean_Hall_coefficient_1e-10_m3_C": 1.03}, {"percent_of_the_conductivity": 42.0, "part_of_the_mean_Hall_coefficient_1e-10_m3_C": 1.32}, {"percent_of_the_conductivity": 10.6, "part_of_the_mean_Hall_coefficient_1e-10_m3_C": -1.21}]}, "magnetoresistance": {"about": "The rise of the resistivity in a field, in % and to no finer than 0.001, for equal paths. It depends only on the field times the path. A mean is over fields and currents along x, y and z. These values have no lab check.", "transverse_mean": {"r²SCAN": {"100 T nm": 0.95, "1000 T nm": 30.0}, "PBEsol": {"100 T nm": 0.96, "1000 T nm": 30.0}, "LAK": {"100 T nm": 0.97, "1000 T nm": 28.0}, "HSE06": {"100 T nm": 0.98, "1000 T nm": 30.0}, "r²SCAN with spin–orbit coupling": {"100 T nm": 0.88, "1000 T nm": 29.0}}, "longitudinal_mean": {"r²SCAN": {"100 T nm": 0.45, "1000 T nm": 8.5}, "PBEsol": {"100 T nm": 0.45, "1000 T nm": 9.1}, "LAK": {"100 T nm": 0.46, "1000 T nm": 7.8}, "HSE06": {"100 T nm": 0.45, "1000 T nm": 9.1}, "r²SCAN with spin–orbit coupling": {"100 T nm": 0.4, "1000 T nm": 8.2}}, "in_r²SCAN_at_100_T_nm": {"field along x": {"current along x": 0.34, "current along y": 0.61, "current along z": 1.7}, "field along y": {"current along x": 0.61, "current along y": 0.34, "current along z": 1.7}, "field along z": {"current along x": 0.54, "current along y": 0.54, "current along z": 0.67}}}, "Fermi_surface": {"r²SCAN": {"rho_lambda_1e-16_ohm_m2": {"along a": 12.9, "along c": 19.8, "mean": 14.6}, "mean_speed_1e5_m_s": 7.98, "ballistic_conductance_1e15_S_m2": {"(0001)": 0.429, "(10-10)": 0.551, "(11-20)": 0.539, "(10-11)": 0.524}}, "PBEsol": {"rho_lambda_1e-16_ohm_m2": {"along a": 12.6, "along c": 19.1, "mean": 14.2}, "mean_speed_1e5_m_s": 7.59, "ballistic_conductance_1e15_S_m2": {"(0001)": 0.44, "(10-10)": 0.564, "(11-20)": 0.551, "(10-11)": 0.538}}, "LAK": {"rho_lambda_1e-16_ohm_m2": {"along a": 13.5, "along c": 21.2, "mean": 15.3}, "mean_speed_1e5_m_s": 8.06, "ballistic_conductance_1e15_S_m2": {"(0001)": 0.405, "(10-10)": 0.527, "(11-20)": 0.517, "(10-11)": 0.498}}, "HSE06": {"rho_lambda_1e-16_ohm_m2": {"along a": 12.1, "along c": 17.7, "mean": 13.6}, "mean_speed_1e5_m_s": 10.1, "ballistic_conductance_1e15_S_m2": {"(0001)": 0.471, "(10-10)": 0.588, "(11-20)": 0.572, "(10-11)": 0.563}}, "r²SCAN with spin–orbit coupling": {"rho_lambda_1e-16_ohm_m2": {"along a": 12.9, "along c": 20.1, "mean": 14.7}, "mean_speed_1e5_m_s": 7.92, "ballistic_conductance_1e15_S_m2": {"(0001)": 0.424, "(10-10)": 0.55, "(11-20)": 0.538, "(10-11)": 0.521}}}, "at_0_K": {"Hall_coefficient_1e-10_m3_C": {"r²SCAN": {"equal_mean_free_paths": {"field along a": 1.71, "field along c": 3.21, "mean": 2.21}, "equal_relaxation_times": {"field along a": 2.92, "field along c": 4.2, "mean": 3.35}}}, "largest_change_of_a_component_with_finer_meshes_and_sheets_in_r²SCAN": {"equal_mean_free_paths": {"1e-10_m3_C": 0.004, "percent_of_the_largest_component": 0.1}, "equal_relaxation_times": {"1e-10_m3_C": 0.002, "percent_of_the_largest_component": 0.0}}}, "copper_calculated_likewise": {"Hall_coefficient_at_295_K_1e-10_m3_C": {"with_the_phonons'_scattering": {"r²SCAN": -0.399, "PBEsol": -0.389, "RPBE": -0.477}, "equal_mean_free_paths": {"r²SCAN": -0.357, "PBEsol": -0.358, "LAK": -0.35, "HSE06": -0.375}, "equal_relaxation_times": {"r²SCAN": -0.452, "PBEsol": -0.453, "LAK": -0.444, "HSE06": -0.472}}, "transverse_magnetoresistance_at_100_T_nm_percent": {"r²SCAN": 0.027, "PBEsol": 0.027, "LAK": 0.027, "HSE06": 0.028}}, "structure_in_r²SCAN": {"conventional_cell": {"lengths_A": [4.3838, 4.3838, 5.289], "angles_deg": [90.0, 90.0, 120.0]}, "primitive_vectors_A": [[4.3838, 0.0, 0.0], [-2.1919, 3.7965, 0.0], [0.0, 0.0, 5.289]], "fractional_sites": [["Ni", 0.3333, 0.6667, 0.1413], ["Ni", 0.6667, 0.3333, 0.8587], ["In", 0.0, 0.0, 0.0], ["In", 0.3333, 0.6667, 0.6466], ["In", 0.6667, 0.3333, 0.3534]]}, "notes_on_the_results": {"doubts": ["In HSE06 the program warned of a possible lower state, with a gap or unpaired spins, though true metals can get that warning too. None was searched for."]}, "run_times": ["r²SCAN relaxation of the crystal, with a search for lower electronic states, in our DFT code (5 atoms): 100 s on 32 vCPUs (AMD EPYC 9755).", "r²SCAN Fermi sheets at 295 K, with their orbits in a magnetic field, in our DFT code (5 atoms): 311 s on 16 vCPUs (Intel Xeon).", "r²SCAN Fermi sheets at 0 K, with their orbits in a magnetic field, in our DFT code, 2 runs (5 atoms): 15 to 46 s each on 16 vCPUs (AMD EPYC, Intel Xeon).", "PBEsol Fermi sheets at 295 K, with their orbits in a magnetic field, in our DFT code (5 atoms): 74 s on 16 vCPUs (AMD EPYC).", "LAK Fermi sheets at 295 K, with their orbits in a magnetic field, in our DFT code (5 atoms): 88 s on 16 vCPUs (AMD EPYC).", "HSE06 Fermi sheets at 295 K, with their orbits in a magnetic field, in our DFT code (5 atoms): 237 s on 16 vCPUs (AMD EPYC 9755).", "r²SCAN with spin–orbit coupling Fermi sheets at 295 K, with their orbits in a magnetic field, in our DFT code (5 atoms): 191 s on 16 vCPUs (Intel Xeon).", "r²SCAN phonons and their Hall coefficient, in our DFT code (5 atoms): 1,295 s on 32 vCPUs (Intel Xeon)."]}